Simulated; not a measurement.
{"formula": "Hg4BeSe5", "space_group": "I-4", "property": "point defect", "of": {"defect": "Hg vacancy"}, "method": {"name": "HSE06 supercell at one k-point, with the atoms held where r²SCAN+rVV10 left them after a search in PBEsol, and corrected for its size", "program": "VASP 6.6.1, with our DFT code for the band gap and the permittivities, and pydefect 0.10.1 for the correction"}, "notes": ["The remaining notes are on the crystal's structure and ground state.", "With spin–orbit coupling a gap in r²SCAN+rVV10 is usually too narrow, so it needn't be nearer the real one than the gap without."], "caution": "Some of these results are doubtful; see the notes after them.", "values": {"host_band_gap_eV": 0.62, "stable_charges": [2, 0, -2], "further_charges_may_be_stable": true, "transition_levels": [{"charges": "+2/0", "above_valence_band_eV": 0.26, "below_conduction_band_eV": 0.36}, {"charges": "0/-2", "above_valence_band_eV": 0.45, "below_conduction_band_eV": 0.17}]}, "structure": {"cell": {"a": 9.336, "c": 5.957}, "sites": [["Hg", "8g", 0.1011, 0.2874, 0.4983], ["Be", "2a", 0, 0, 0], ["Se", "2c", 0, 0.5, 0.25], ["Se", "8g", 0.0843, 0.8201, 0.789]], "relaxed_in": "r²SCAN+rVV10", "starting_structure": "a calculated one, made by putting other elements into a structure from the Materials Project or the Crystallography Open Database and relaxing it with the learned potential PET-OMat"}, "ground_state": {"method": "r²SCAN+rVV10", "program": "our DFT code", "energy_above_hull_meV_per_atom": 35, "magnetic_order": "none"}, "notes_on_the_results": {"notes": ["Charges from +4 to −2 were calculated, in a supercell of 50 atoms whose images lie 11.1 Å apart. There, at one mean-value k-point, away from Γ, VASP relaxed 37 defect structures with PBEsol, and then, with r²SCAN+rVV10, the best at each charge that the defect held. A relaxation stops, often at its first step in the second functional, once it is predicted to gain under 4 meV more in the first or 8 meV in the second, and that gain is counted. One that runs out of steps may have up to 50 meV left. The size correction (after Kumagai and Oba) uses a static permittivity of 18.8 to 20.0 by axis, from our DFT code's perturbation theory with r²SCAN. That functional gives this crystal a direct gap of only 0.16 eV, so the permittivity is a rough one, from a coarse k-mesh that avoids the points of high symmetry.", "VASP then ran HSE06 on four of the defect's structures and on the perfect cell, with the atoms held. Those are the states that were stable in r²SCAN or might become so, and the hybrid hasn't tested any other charge. The valence-band top is the perfect cell's highest level, moved by r²SCAN's step from its k-point to the true top, and the gap of 0.6 eV is HSE06's by our DFT code. Spin–orbit coupling is left out, and may narrow that gap by up to a few tenths of an eV.", "As the Fermi level rises through the gap, the defect's charge goes from +2 to 0, then −2. (+2/0) lies 0.26 eV above the valence-band top and 0.36 eV below the conduction-band bottom. It takes more than one electron at once (negative U), and there the charge +1 lies at most 0.26 eV higher (as 0 with a free hole). (0/−2) lies 0.45 eV above the valence-band top and 0.17 eV below the conduction-band bottom. It takes more than one electron at once, and there the charge −1 lies at most 0.17 eV higher (which is what a free electron adds to the charge of 0), so the size of any negative U isn't known.", "Counting from the valence-band top, the study from r²SCAN+rVV10's energies, in the same gap, has (+2/0) at 0.07 eV; (0/−2) at 0.30 eV.", "At a charge of −2, its 4 nearest Se (at first 2.65 to 2.69 Å away) move about 0.3 Å inwards. At a charge of 0, one Se atom nearby moves 1.2 Å towards the site, and then has 1 Se at 2.41 Å and 2 Hg at 2.71 Å. At a charge of +2, one Se atom nearby moves 3.1 Å, into the empty site, and then has 3 Se at 2.47 to 2.77 Å.", "At a charge of 0 or above, the vacancy's holes can bond the anions around it in many ways. So further starting structures brought those anions together, or moved one towards the empty site. The most promising new structures, if any, were also relaxed in r²SCAN+rVV10, and count where it finds them clearly lower. A still lower one isn't ruled out. That near the valence-band top, and at so high a charge, (+2/0) may not lie in the gap at all, given the error of the correction for the cell's size. That near the conduction-band bottom, and at so high a charge, (0/−2) may not lie in the gap at all, given the error of the correction for the cell's size.", "At a charge of +2 it has in effect become Se on Hg's site beside a vacancy of Se. No barrier to that change was calculated, so a plain vacancy may persist, with other levels. Only the nearest neighbours are listed, so longer bonds may be left out.", "The remaining notes are on the crystal's structure and ground state.", "In r²SCAN+rVV10, a gap as narrow as this crystal's is often half the real one, or less."], "on_the_method": {"known_error": "This sort of defect wasn't checked systematically, but donors' levels deeper than 0.1 eV were 0.3 eV from measured ones on average, and anion vacancies' 0.5 eV."}}, "run_times": {"this_property": ["Our DFT code, r²SCAN single point, 2 runs (10 atoms): 8 s (32 k-points) and 15 s (160 k-points) on 4 vCPUs (AMD EPYC).", "Our DFT code, r²SCAN single point with band energies (10 atoms, 96 k-points, bands at 91 k-points): 10 s on 16 vCPUs (AMD EPYC).", "Our DFT code, r²SCAN single point with band energies, 2 runs (10 atoms, 96 k-points, bands at 3 k-points): 10 s each on 4 vCPUs (AMD EPYC).", "Our DFT code, HSE06 single point (10 atoms, 81 k-points): 86 s on 16 vCPUs (Intel Xeon).", "Our DFT code, HSE06 single point with band energies (10 atoms, 81 k-points, bands at 3 k-points): 81 s on 16 vCPUs (AMD EPYC).", "Our DFT code, r²SCAN single point with band energies (10 atoms, 81 k-points, bands at 4 k-points): 15 s on 4 vCPUs (Intel Xeon 6975P-C).", "Our DFT code, r²SCAN DFPT permittivity and Born charges with their ground state (10 atoms, 45 k-points): 12 min on 4 vCPUs (Intel Xeon 6975P-C).", "Our DFT code, r²SCAN DFPT Γ-point phonons with their ground state (10 atoms, 45 k-points): 93 min on 4 vCPUs (AMD EPYC).", "pydefect, finite-size charge corrections, 31 runs: 2 to 4 s each on 4 vCPUs (Intel Xeon), summing to 71 s.", "Its runs, timed or not, include those on the perfect crystal, and the semilocal search for the defect's structures."]}}